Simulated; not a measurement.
{"formula": "Ti5RuZn4", "space_group": "P4/mmm", "property": "Mössbauer parameters", "of": {"nucleus": "99Ru"}, "method": {"name": "r²SCAN", "program": "dft", "known_error": "In our tests its isomer shifts missed 11 measured ones by 0.06 mm/s on average, of a range of 1.9."}, "notes": ["The parameters are for atoms at rest. Velocities are for the γ ray of 89.4 keV. The coupling is eQVzz, for the excited level's tabulated quadrupole moment Q of +231 mb (Stone, IAEA, INDC(NDS)-0833, 2021).", "The hyperfine field rests on the calculated magnetic order, leaves out its orbital and dipolar parts, which can be as large, and isn't given as a value. In our tests on two oxides, with parallel spins, it was 0.9 and 2.9 times the measured one.", "The isomer shift is against Ru metal, from the density at the nucleus by a straight line that is fitted to the measured shifts of 11 sites. Four of those are complex ions, which we calculated in salts of our own choice. We haven't compared this nucleus's calculated couplings with measured ones.", "The gradients are those of the magnetic state, whose order, uneven filling of the orbitals or slight distortion can give a site a gradient or an asymmetry that the structure's symmetry forbids."], "caution": "The crystal's structure or ground state is in some doubt; see the notes after the results.", "values": {"sites": {"Ru": {"isomer_shift_mm_per_s": 0.09, "quadrupole_coupling_mm_per_s": -0.1, "Vzz_1e21_V_per_m2": -1.32, "asymmetry": 0, "Vzz_axis": "along c", "contact_hyperfine_field_T": null}}}, "structure": {"cell": {"a": 3.104, "c": 15.617}, "sites": [["Ti", "1a", 0, 0, 0], ["Ti", "2g", 0, 0, 0.2018], ["Ti", "2g", 0, 0, 0.4041], ["Ru", "1d", 0.5, 0.5, 0.5], ["Zn", "2h", 0.5, 0.5, 0.1005], ["Zn", "2h", 0.5, 0.5, 0.3027]], "relaxed_in": "r²SCAN", "starting_structure": "a calculated one from the Alexandria database"}, "ground_state": {"method": "r²SCAN", "program": "dft", "energy_above_hull_meV_per_atom": 35, "magnetic_order": "antiferromagnetic"}, "notes_on_the_results": {"notes": ["At Ru the calculation gives a contact hyperfine field of zero.", "By Löwdin's projections, Ru's d orbitals hold 7.43 electrons, and dxy + dx²−y² − (dxz + dyz)/2 − dz² is −0.02, with z along the axis of Vzz. These counts move charge from anions to cations, so they compare only between sites with like neighbours, and to about 0.03 electron. A positive imbalance makes Vzz more positive, but uneven p orbitals, which aren't counted, often outweigh it.", "The remaining notes are on the crystal's structure and ground state.", "DFT often gives a metal weak moments that the real one lacks, so this one's may not be real."]}, "run_times": {"this_property": ["r²SCAN single point with electric field gradients, 2 runs (20 atoms, spin-polarised): 53 s (288 k-points) and 98 s (648 k-points) on 16 vCPUs.", "r²SCAN single point (20 atoms, 288 k-points, spin-polarised): 54 s on 16 vCPUs (AMD EPYC).", "Together these used 55 vCPU-minutes."]}}